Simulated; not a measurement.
{"formula": "AgZn2GaSe4", "space_group": "I-42m", "property": "point defect", "of": {"defect": "Zn vacancy"}, "method": {"name": "r²SCAN supercell at one k-point, searched from several starting structures in PBEsol, corrected for its size, and set against HSE06's band edges", "program": "VASP 6.6.1, with our DFT code for the band edges and the permittivity, and pydefect 0.10.1 for the correction", "known_error": "This sort of defect wasn't checked systematically, but donors' levels deeper than 0.1 eV were 0.4 eV from measured ones on average, and anion vacancies' 0.6 eV; formation energies were 0.5 eV off for Schottky and Frenkel pairs, nearly all in halides, and a like calculation of neutral oxygen vacancies was 0.8 eV off."}, "notes": ["Charges from +4 to −2 were calculated, in a supercell of 48 atoms whose images lie 10.8 Å apart. There, at one mean-value k-point, away from Γ, VASP relaxed 30 defect structures with PBEsol, and then, with r²SCAN, the best at each charge that the defect held. A relaxation stops, often at its first step in the second functional, once it is predicted to gain under 4 meV more in the first or 8 meV in the second, and that gain is counted. One that runs out of steps may have up to 50 meV left. The size correction (after Kumagai and Oba) uses a static permittivity of 10.0 to 10.1 by axis.", "The remaining notes are on the crystal's structure and ground state.", "r²SCAN puts Cu's and Ag's filled d levels too high, so such a compound's gap is typically 0.6 to 1.1 eV too narrow, and can close."], "caution": "Some of these results are doubtful; see the notes after them.", "structure": {"cell": {"a": 5.823, "c": 11.212}, "sites": [["Ag", "2a", 0, 0, 0], ["Zn", "4d", 0, 0.5, 0.25], ["Ga", "2b", 0, 0, 0.5], ["Se", "8i", 0.2346, 0.2346, 0.3707]], "relaxed_in": "r²SCAN", "starting_structure": "a calculated one from the Materials Project"}, "values": {"host_band_gap_eV": 1.84, "stable_charges": [2, 0, -1, -2], "transition_levels": [{"charges": "+2/0", "above_valence_band_eV": 0.12, "below_conduction_band_eV": 1.72}, {"charges": "0/-1", "above_valence_band_eV": 0.3, "below_conduction_band_eV": 1.54}, {"charges": "-1/-2", "above_valence_band_eV": 0.49, "below_conduction_band_eV": 1.35}], "formation_energy_with_fermi_level_at_valence_band_top_eV": {"+3": 2.16, "+2": 1.7, "+1": 2.09, "0": 1.93, "-1": 2.23, "-2": 2.72}, "formation_energy_with_fermi_level_in_mid_gap_eV": 0.89, "growth_for_these_energies": {"favours_the_defect": "most", "chemical_potentials_from_elements_at_0_K_eV": {"Zn": -1.7}, "in_equilibrium_with": ["the phases into which the crystal would decompose, in its place", "elemental Se", "solid ZnSe from the Materials Project"]}, "opposite_growth": {"chemical_potentials_from_elements_at_0_K_eV": {"Zn": -1.07}, "in_equilibrium_with": ["the phases into which the crystal would decompose, in its place", "elemental Ag", "solid AgGaSe₂ from the Materials Project", "solid ZnGa₂Se₄ from the Materials Project"], "adds_to_formation_energy_eV": 0.63}, "unpaired_electrons": {"+2": 0, "0": 0, "-1": 1, "-2": 0}}, "ground_state": {"method": "r²SCAN", "program": "our DFT code", "energy_above_hull_meV_per_atom": 9, "magnetic_order": "none"}, "notes_on_the_results": {"notes": ["Aligned by the mean electrostatic potential, HSE06's valence-band top lies 0.36 eV below r²SCAN's, and its conduction-band bottom 0.22 eV above r²SCAN's, whose gap is 1.25 eV with the supercell's settings. Unless it is said below, a deep level stays put while those edges move, so its depth changes by that edge's shift.", "The level (+2/0) takes more than one electron at once (negative U), and there the charge +1 lies 0.28 eV higher. At a charge of −1 the hole has a wide orbital made of the band's own states, so that hole's energy is counted from the valence-band top, and moves with it from r²SCAN to HSE06.", "At a charge of −2, its 4 nearest Se (at first 2.47 Å away) move about 0.1 Å inwards. At a charge of −1, with one unpaired electron and 50% of the atoms' spin on five Se and one Ag, its 4 nearest Se (at first 2.47 Å away) move about 0.1 Å inwards. At a charge of 0, its 4 nearest Se (at first 2.47 Å away) move by 0.1 to 0.6 Å inwards, and two Se have formed a bond of 2.43 Å. At a charge of +2, one Se atom nearby moves 2.0 Å towards the site, and then has 2 Se at 2.37 to 2.44 Å and 1 Ag at 2.66 Å.", "These energies put the crystal 9 meV per atom above its competing phases of other formulas, which is within the functional's error, so it is taken as level with them, which narrows the chemical potentials' range or fixes them.", "The following capture's numbers are only for information, and aren't settled, since a carrier has a wide orbital, which so small a cell confines. At a charge of −1 the defect can capture an electron from the conduction-band bottom, which frees 1.35 eV. The atoms then move, by 1.6 amu^½ Å in mass-weighted distance, and give 0.12 eV to phonons, so the emission peaks at 1.23 eV. Of that relaxation, 0.08 eV is the correction for the cell's size, mostly for the ions' polarisation beyond it. The motion and its forces are only those within the cell. They relax too little within the cell for the phonons' energy to be told from noise, but by a classical estimate the band is 0.18 eV wide at half its height at 300 K. As it came, that energy is 19 meV, for a Huang–Rhys factor of 6.0, which is only for information. The two states' parabolas cross 3.2 eV up, which is the classical barrier to capture without light. Any error in HSE06's gap passes into these energies.", "At a charge of 0 or above, the vacancy's holes can bond the anions around it in many ways. So further starting structures brought those anions together, or moved one towards the empty site. The most promising new structures, if any, were also relaxed in r²SCAN, and count where it finds them clearly lower. A still lower one isn't ruled out. That near the valence-band top, and at so high a charge, (+2/0) may not lie in the gap at all, given the error of the correction for the cell's size.", "With the Fermi level at the valence-band top, the formation energy is 2.84 eV at a charge of +4. By these runs that charge is never stable, and in a larger cell the defect may not keep it.", "With the Fermi level less than 0.48 eV below the conduction-band bottom its energy is below zero, so it would form until it had pushed the Fermi level back.", "At a charge of +3, where it isn't stable, the last carriers may be the band's own, which only so small a cell holds near the defect. The level (+2/0) lies inside r²SCAN's own valence band, and would leave the gap if it moved with that edge to HSE06's. The charge −1 is stable by only 0.09 eV, which is within this method's error, so it may not be stable at all. Only the nearest neighbours are listed, so longer bonds may be left out.", "The remaining notes are on the crystal's structure and ground state.", "Learned potentials relaxed some other structures of this formula and put them higher, and DFT didn't calculate them, so one may still be lower."]}, "run_times": {"this_property": ["Our DFT code, r²SCAN single point (8 atoms, 75 k-points): 5 s on 4 vCPUs (Intel Xeon 6975P-C).", "Our DFT code, HSE06 single point (8 atoms, 75 k-points): 35 s on 16 vCPUs (AMD EPYC).", "Our DFT code, r²SCAN single point with band energies (8 atoms, 5×5×5 k-mesh, bands at 4 k-points): 9 s on 4 vCPUs (AMD EPYC).", "Our DFT code, r²SCAN DFPT Γ-point phonons, permittivity and Born charges with their ground state (8 atoms, 147 k-points, 8×8×8 k-mesh for the density and further k-points of its own for the field's response): 74 s on 16 vCPUs (AMD EPYC).", "pydefect, finite-size charge corrections, 37 runs: 2 to 3 s each on 4 vCPUs, summing to 76 s.", "Its runs, timed or not, include those on the perfect crystal, and any on an element, but not those behind its hull of competing phases."]}}